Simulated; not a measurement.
{"formula": "La2Mg4RhPd", "space_group": "Amm2", "property": "electric field gradients and quadrupole couplings", "method": {"name": "r²SCAN", "program": "our DFT code", "known_error": "In our tests on 74 crystals, 83 quadrupole couplings of various elements lay typically 10% from the measured ones, and within 25% four times in five, though small ones can be far off."}, "notes": ["The gradients are for atoms at rest. Vzz is the tensor's principal value of largest size. A coupling is the size of eQVzz/h, for the isotope's tabulated quadrupole moment Q (Stone, IAEA, INDC(NDS)-0833, 2021). A site's number counts its element's sites in the structure's order.", "The gradient at Pd is what is left of large parts that cancel. In our repeats of gradients over 0.3 × 10²¹ V/m² that passed our other checks, our DFT code's and VASP's sizes differed by over a quarter at 3 of 36 sites of Pd and 12 of 55 of Pt."], "caution": "Some of these results are doubtful; see the notes after them.", "values": {"sites": {"La1": {"Vzz_1e21_V_per_m2": -4.31, "asymmetry": 0.55, "Vzz_axis": "along b", "isotope": "139La", "quadrupole_coupling_size_MHz": 21.5, "highest_NQR_line_MHz": 4.46}, "La2": {"Vzz_1e21_V_per_m2": 5.11, "asymmetry": 0.28, "Vzz_axis": "along a", "isotope": "139La", "quadrupole_coupling_size_MHz": 25.5, "highest_NQR_line_MHz": 5.41}, "Mg1": {"Vzz_1e21_V_per_m2": 0.79, "asymmetry": 0.16, "isotope": "25Mg", "quadrupole_coupling_size_MHz": 3.81, "highest_NQR_line_MHz": 1.14}, "Mg2": {"Vzz_1e21_V_per_m2": -0.84, "asymmetry": 0.25, "isotope": "25Mg", "quadrupole_coupling_size_MHz": 4.04, "highest_NQR_line_MHz": 1.2}, "Rh": {"Vzz_1e21_V_per_m2": 13.4, "asymmetry": 0.6}, "Pd": {"Vzz_1e21_V_per_m2": 12.4, "asymmetry": 0.49, "isotope": "105Pd", "quadrupole_coupling_size_MHz": 198, "highest_NQR_line_MHz": 56.8}}}, "structure": {"cell": {"a": 8.238, "b": 4.384, "c": 10.369}, "sites": [["La", "2a", 0, 0, 0], ["La", "2b", 0.5, 0, 0.112], ["Mg", "4c", 0.1926, 0, 0.7102], ["Mg", "4c", 0.3007, 0, 0.3956], ["Rh", "2a", 0, 0, 0.2582], ["Pd", "2b", 0.5, 0, 0.8318]], "relaxed_in": "r²SCAN", "starting_structure": "a calculated one from the Open Quantum Materials Database"}, "ground_state": {"method": "r²SCAN", "program": "our DFT code", "energy_above_hull_meV_per_atom": 0, "magnetic_order": "none"}, "notes_on_the_results": {"notes": ["At Mg1, Mg2, Rh and Pd, a coarser mesh of k-points may change the gradient by up to a quarter, or by 0.04 × 10²¹ V/m² where it is small."]}, "run_times": {"this_property": ["Our DFT code, r²SCAN single point with electric field gradients, 2 runs (8 atoms): 20 s (1,024 k-points) and 33 s (2,240 k-points) on 16 vCPUs (AMD EPYC)."]}}